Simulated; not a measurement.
{"formula": "LiSrAlF6", "space_group": "P-31c", "property": "relaxed structure and ground state", "method": {"name": "optB86b-vdW", "program": "VASP 6.6.1", "in_general": "The crystal is relaxed with density functional theory in VASP, a plane-wave PAW code, using optB86b-vdW, a nonlocal van der Waals functional, with spin. DFT starts from a learned potential's guess (PET-MAD or PET-OMat) where that lies near the starting structure, and from the starting structure too where the guess goes far. A few collinear magnetic orders are tried wherever a moment survives, and the relaxation keeps the starting symmetry unless such an order lowers it. All this is at 0 K, for perfectly ordered crystals, without zero-point energy, spin–orbit coupling or a Hubbard U. VASP gives the energies, forces and stresses, and our own optimiser moves the atoms and the cell, with the stress corrected for the finite cutoff."}, "structure": {"cell": {"a": 5.1, "c": 10.261}, "sites": [["Li", "2c", "1/3", "2/3", 0.25], ["Sr", "2b", 0, 0, 0], ["Al", "2d", "2/3", "1/3", 0.25], ["F", "12i", 0.0285, 0.386, 0.6479]], "relaxed_in": "optB86b-vdW", "starting_structure": "a calculated one from the Materials Project", "before_relaxation": {"space_group": "P-31c", "cell": {"a": 5.04, "c": 10.247}, "sites": [["Li", "2c", "1/3", "2/3", 0.25], ["Sr", "2b", 0, 0, 0], ["Al", "2d", "2/3", "1/3", 0.25], ["F", "12i", 0.0279, 0.3861, 0.649]]}}, "values": {"volume_Å3_per_atom": 12.84, "density_g_per_cm3": 3.38, "formation_energy_eV_per_atom": -3.727, "band_gap_eV": 7.49, "least_direct_gap_eV": 7.52, "magnetic_order": "none"}, "notes_on_the_results": {"notes": ["Relaxed LiSrAlF₆: space group P-31c, 18 atoms in the primitive cell, 12.84 Å³ per atom, 3.38 g/cm³", "Neighbours: Li has 6 F at 2.02 Å [LiF₆ octahedron, angles 75 to 96°]. Sr has 6 F at 2.43 Å [SrF₆ octahedron, angles 85 to 95°]. Al has 6 F at 1.83 Å [AlF₆ octahedron, angles 85 to 95°]. F has 1 Al at 1.83 Å, 1 Li at 2.02 Å and 1 Sr at 2.43 Å. The shortest Li–Al distance is 2.94 Å, Li–Sr 3.91 Å and Sr–Al 3.91 Å.", "Formation energy: −3.727 eV per atom, from bcc Li (space group Im-3m), fcc Sr (space group Fm-3m), fcc Al (space group Fm-3m) and F₂ molecules.", "Magnetism: no moments survive from a start with parallel spins.", "Band gap (optB86b-vdW): 7.49 eV, indirect, from a point near k = (0.21, 0.18, 0.32) to Γ. The least direct gap is 7.52 eV, at Γ. Here k is in the reciprocal axes of the conventional cell."]}, "run_times": {"this_calculation": ["VASP, optB86b-vdW single point, 2 runs (18 atoms): 49 s (32 k-points, spin-polarised, light settings) and 64 s (108 k-points) on 32 vCPUs (Intel Xeon).", "The learned potential PET-OMat, finite-difference Hessian to precondition DFT's relaxation (18 atoms): 8 s on 4 vCPUs (Intel Xeon).", "VASP, optB86b-vdW relaxation (18 atoms, 32 k-points, 3 steps): 2.1 min on 32 vCPUs (Intel Xeon).", "VASP, optB86b-vdW single point with band energies (18 atoms, 48 k-points, bands at 81 k-points): 1.8 min on 32 vCPUs (AMD EPYC).", "Together these used 3.1 vCPU-hours."]}}